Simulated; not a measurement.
{"formula": "Rh3CuAl4", "space_group": "Pmmm", "property": "orbital make-up of the electronic states", "method": {"name": "r²SCAN, with Löwdin's projections of the states", "program": "our DFT code", "known_error": "In our tests on 61 crystals, our DFT code and VASP agreed within 0.05 eV on a centre and 1 point on a share nine times in ten, but another choice of orbitals often changes a share by 10 to 60% of itself, and typically moves a centre by 0.1 eV, or by 0.3 for an early metal's d and 0.7 for a metal's p."}, "notes": ["Our DFT code projects the states on free atoms' orbitals, made orthogonal by Löwdin's method, and our own script averages over energy, so counts and shares are approximate.", "A shell's centre is the mean energy of the middle 80% of its filled states, over all its element's atoms, and its marks are the means around their 10% and 90% points. Its count includes its share of the bonds, so a formally empty shell has one too.", "Energies are from the Fermi level, and states are counted down to −12 eV, or −17 for Al 3p. A shell may have gaps between its marks, so its centre is a mean and needn't be a level. Weight in a distant band can pull a mark far out, and the centre too.", "Densities of states are of both spins, and are converged to about 5%, except beside narrow peaks and in dips. Those at the Fermi level are averaged over about 0.1 eV, so beside a steep edge they take in its tail.", "The rest of the states lies in shells that aren't named, such as most elements' outer s, or in no orbital, as between the atoms. Most metals' empty p shells aren't projected on, so their neighbours' counts and shares take in part of that weight."], "values": {"filled_shells": {"Rh 4d": {"electrons_per_atom": 8.5, "centre_eV": -3.3, "lower_mark_eV": -5.7, "upper_mark_eV": -1.5}, "Cu 3d": {"electrons_per_atom": 9.7, "centre_eV": -3.93, "lower_mark_eV": -5.1, "upper_mark_eV": -2.8}, "Al 3p": {"electrons_per_atom": 2.2, "centre_eV": -4.53, "lower_mark_eV": -8.1, "upper_mark_eV": -1.2}}, "states_at_the_fermi_level_per_eV_per_atom": 0.38, "mean_states_per_eV_per_atom_in_ranges_from_the_fermi_level": {"−1.5 to 0 eV": 0.31, "−0.3 to 0 eV": 0.43, "0 to 0.3 eV": 0.3, "0 to 1.5 eV": 0.3}, "shares_at_the_fermi_level_percent": {"Rh 4d": 52, "Al 3p": 29, "Cu 3d": 5, "the rest": 14}, "states_at_the_fermi_level_per_eV_per_atom_of_its_element": {"Rh 4d": 0.54, "Cu 3d": 0.14, "Al 3p": 0.22}}, "structure": {"cell": {"a": 2.948, "b": 4.22, "c": 8.478}, "sites": [["Rh", "1a", 0, 0, 0], ["Rh", "2r", 0, 0.5, 0.2501], ["Cu", "1c", 0, 0, 0.5], ["Al", "1f", 0.5, 0.5, 0], ["Al", "1h", 0.5, 0.5, 0.5], ["Al", "2s", 0.5, 0, 0.2507]], "relaxed_in": "r²SCAN", "starting_structure": "a calculated one from the Alexandria database"}, "ground_state": {"method": "r²SCAN", "program": "our DFT code", "energy_above_hull_meV_per_atom": 40, "magnetic_order": "none"}, "notes_on_the_results": {"notes": ["Within 1.5 eV of the Fermi level the density of states, per eV and atom and averaged over about 0.1 eV, is highest (0.48) at −0.10 eV. It stays above half of that from −1.23 to +0.42 eV. Within 1.5 eV of the Fermi level it is lowest (0.23) at +0.50 eV."]}, "run_times": {"this_property": ["Our DFT code, r²SCAN single point with density of states (8 atoms, 540 k-points, 2,816-point k-mesh for the density of states): 20 s on 16 vCPUs (AMD EPYC)."]}}